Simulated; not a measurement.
{"formula": "MgZrRhAl", "space_group": "F-43m", "property": "band gap under pressure", "method": {"name": "r²SCAN, from cells of slightly less and more volume with the shape and atoms relaxed, at 0 K", "program": "our DFT code", "known_error": "In our tests of r²SCAN on nine mostly stiff crystals without moments, the gap's dE/d ln V was on average 1.0 eV from the measured one and its dE/dP 7 meV per GPa, though a soft crystal's error per GPa can be many times that."}, "notes": ["The remaining notes are on the crystal's structure and ground state.", "In an intermetallic compound, boride, carbide or silicide of a transition metal, the gap in r²SCAN can be too wide as well as too narrow."], "values": {"gap_slope_with_pressure_meV_per_GPa": 13.8, "gap_slope_with_log_volume_eV": -1.83, "least_direct_gap_slope_with_log_volume_eV": -1.21, "hydrostatic_bulk_modulus_GPa": 133}, "structure": {"cell": {"a": 6.43}, "sites": [["Mg", "4a", 0, 0, 0], ["Zr", "4c", 0.25, 0.25, 0.25], ["Rh", "4b", 0.5, 0.5, 0.5], ["Al", "4d", 0.75, 0.75, 0.75]], "relaxed_in": "r²SCAN", "starting_structure": "a calculated one from the Open Quantum Materials Database"}, "ground_state": {"method": "r²SCAN", "program": "our DFT code", "energy_above_hull_meV_per_atom": 53, "band_gap_eV": 0.72, "magnetic_order": "none"}, "repeats": [{"of": "a calculation under pressure", "report": ["This is VASP's calculation of the response to pressure, in r²SCAN, after the crystal was relaxed again.", "Under pressure: with 2% less and more volume (steps of 0.02 in ln V), and the shape and atoms relaxed, the pressure changes by +2.78 and −2.56 GPa, which is a bulk modulus of 133 GPa.", "The r²SCAN gap changes by +37 meV when squeezed and by −37 meV when stretched, so dE/d ln V is −1.84 eV and dE/dP is 13.8 meV per GPa.", "The least direct gap changes by +24 meV when squeezed and by −25 meV when stretched, so its dE/d ln V is −1.22 eV and its dE/dP is 9.1 meV per GPa.", "To allow for noise, this repeat takes a kink 1.5 times as large as a first run would. It may leave a strained cell's shape less fully relaxed, and doesn't refine its search for the band edges."], "run_times": {"this_calculation": ["The learned potential PET-OMat, finite-difference Hessian to precondition DFT's relaxation, 4 runs (4 atoms): 1 to 10 s each on 4 vCPUs (AMD EPYC), summing to 13 s."]}}], "notes_on_the_results": {"notes": ["With 2% less and more volume (steps of 0.02 in ln V), and the shape and atoms relaxed, the pressure changes by +2.77 and −2.54 GPa, which is a bulk modulus of 133 GPa.", "The r²SCAN gap changes by +37 meV when squeezed and by −36 meV when stretched, so dE/d ln V is −1.83 eV and dE/dP is 13.8 meV per GPa.", "The least direct gap changes by +24 meV when squeezed and by −25 meV when stretched, so its dE/d ln V is −1.21 eV and its dE/dP is 9.1 meV per GPa."]}, "run_times": {"this_property": ["Our DFT code, r²SCAN relaxation in a fixed cell, 3 runs (4 atoms, 8×8×8 k-mesh, 1 step): 6 to 7 s each on 4 vCPUs (AMD EPYC), summing to 20 s.", "Our DFT code, r²SCAN single point with band energies, 3 runs (4 atoms, 7×7×7 k-mesh, bands at 32 k-points): 6 s each on 4 vCPUs (AMD EPYC), summing to 18 s.", "Together these used 2.5 vCPU-minutes."]}}